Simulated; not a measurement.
{"formula": "Fe3Al2Si3", "space_group": "P-1", "property": "point defect", "of": {"defect": "C on Si's site", "site": ["Si", "2i", 0.2752, 0.0411, 0.5322]}, "method": {"name": "r²SCAN supercell at one k-point, searched from several starting structures in PBEsol, corrected for its size, and set against HSE06's band edges", "program": "VASP 6.6.1, with our DFT code for the band edges and the permittivity, and pydefect 0.10.1 for the correction", "known_error": "This sort of defect wasn't checked systematically, but donors' levels deeper than 0.1 eV were 0.4 eV from measured ones on average, and anion vacancies' 0.6 eV; formation energies were 0.5 eV off for Schottky and Frenkel pairs, nearly all in halides, and a like calculation of neutral oxygen vacancies was 0.8 eV off."}, "notes": ["Charges from +2 to −2 were calculated, in a supercell of 80 atoms whose images lie 9.9 Å apart. There, at one mean-value k-point, away from Γ, VASP relaxed 18 defect structures with PBEsol, and then, with r²SCAN, the best at each charge that the defect held. A relaxation stops, often at its first step in the second functional, once it is predicted to gain under 4 meV more in the first or 8 meV in the second, and that gain is counted. One that runs out of steps may have up to 50 meV left. The size correction (after Kumagai and Oba) uses a static permittivity of 37 to 49 by axis, from our DFT code's perturbation theory with r²SCAN. That functional gives this crystal a direct gap of only 0.43 eV, so the permittivity is a rough one, from a coarse k-mesh that avoids the points of high symmetry. Of three sites it is on the one that is lowest at a charge of 0, by 0.07 and 0.70 eV in PBEsol. Its other charges were started only there, and on another site its levels may differ.", "An electron that might trap itself beside it wasn't sought. Only the nearest neighbours are listed, so longer bonds may be left out.", "The remaining notes are on the crystal's structure and ground state.", "In an intermetallic compound, boride, carbide or silicide of a transition metal, the gap in r²SCAN can be too wide as well as too narrow."], "caution": "Some of these results are doubtful; see the notes after them.", "structure": {"cell": {"a": 4.561, "b": 6.27, "c": 7.392, "alpha": 101.84, "beta": 106.79, "gamma": 100.59}, "sites": [["Fe", "2i", 0.0392, 0.2913, 0.4143], ["Fe", "2i", 0.1345, 0.3181, 0.0569], ["Fe", "2i", 0.3645, 0.028, 0.2328], ["Al", "2i", 0.0505, 0.6443, 0.272], ["Al", "2i", 0.4135, 0.6749, 0.0511], ["Si", "2i", 0.1802, 0.9771, 0.8876], ["Si", "2i", 0.2752, 0.0411, 0.5322], ["Si", "2i", 0.4582, 0.587, 0.6521]], "relaxed_in": "r²SCAN", "starting_structure": "a measured one from the Crystallography Open Database"}, "values": {"stable_charges": null, "transition_levels": null, "formation_energy_with_fermi_level_at_valence_band_top_eV": null, "formation_energy_with_fermi_level_in_mid_gap_eV": null}, "ground_state": {"method": "r²SCAN", "program": "our DFT code", "energy_above_hull_meV_per_atom": 0, "magnetic_order": "none"}, "notes_on_the_results": {"notes": ["The band edges are HSE06's, by our DFT code, 1.0 eV apart. Aligned by the mean electrostatic potential, HSE06's valence-band top lies 0.25 eV below r²SCAN's, and its conduction-band bottom 0.36 eV above r²SCAN's, whose gap is 0.39 eV with the supercell's settings. Unless it is said below, a deep level stays put while those edges move, so its depth changes by that edge's shift.", "The defect's levels aren't settled, since not every starting structure settled in the search for a distortion that traps a hole there.", "What follows is what came out all the same, and none of it is settled. As the Fermi level rises through the gap, the defect's charge goes from 0 to −1. (0/−1) lies 0.47 eV above the valence-band top and 0.53 eV below the conduction-band bottom.", "At a charge of 0, it has 3 Fe at 2.00 to 2.03 Å, 2 Si at 2.08 to 2.41 Å and 1 Al at 2.60 Å, where Si had 4 Fe at 2.20 to 2.47 Å, 2 Si at 2.35 Å and 1 Al at 2.63 Å, and lies 0.3 Å off the site. At a charge of −1, with one unpaired electron and 49% of the atoms' spin on three Fe, it has 3 Fe at 1.97 to 2.01 Å, 2 Si at 2.06 to 2.43 Å and 1 Al at 2.61 Å, where Si had 4 Fe at 2.20 to 2.47 Å, 2 Si at 2.35 Å and 1 Al at 2.63 Å, and lies 0.4 Å off the site.", "At a charge of −2 it can rearrange, but the best such structure that was found misses being stable by 0.02 eV where it comes nearest: it has 2 Si at 2.03 to 2.42 Å, 3 Fe at 2.07 to 2.22 Å and 1 Al at 2.10 Å, where Si had 4 Fe at 2.20 to 2.47 Å, 2 Si at 2.35 Å and 1 Al at 2.63 Å, and lies 1.0 Å off the site.", "Formation energy, not settled: 2.77 eV with the Fermi level in mid-gap (2.80 eV at the valence-band top and 2.27 eV at the conduction-band bottom), under the conditions of growth that favour the defect most, with chemical potentials, counted from the elements at 0 K, of −0.26 eV for C and −0.33 eV for Si, in equilibrium with solid FeAl₂ (structure by analogy), solid Fe₆AlSi₅ (structure by analogy) and solid SiC from the Materials Project.", "At a charge of 0 the defect can capture an electron from the conduction-band bottom, which frees 0.53 eV. Its luminescence isn't settled, since its levels aren't, so these numbers are only for information. The atoms then move, by 0.8 amu^½ Å in mass-weighted distance, and give 0.12 eV to phonons, so the emission peaks at 0.42 eV. Of that relaxation, 0.04 eV is the correction for the cell's size, mostly for the ions' polarisation beyond it. The motion and its forces are only those within the cell. They relax too little within the cell for the phonons' energy to be told from noise, but by a classical estimate the band is 0.18 eV wide at half its height at 300 K. As it came, that energy is 41 meV, for a Huang–Rhys factor of 2.9, which is only for information. The two states' parabolas cross 0.38 eV up, which is the classical barrier to capture without light. Any error in HSE06's gap passes into these energies.", "Not every starting structure settled in the search for a distortion that traps a hole at a charge of 0, so a lower state at a charge of +1 may have been missed."]}, "run_times": {"this_property": ["Our DFT code, r²SCAN single point (16 atoms, 60 k-points): 6 s on 4 vCPUs (AMD EPYC).", "Our DFT code, HSE06 single point with band energies (16 atoms, 96 k-points, bands at 4 k-points): 4.7 min on 16 vCPUs (Intel Xeon).", "Our DFT code, r²SCAN single point with band energies (16 atoms, 112 k-points, bands at 4 k-points): 5 s on 16 vCPUs (AMD EPYC).", "Our DFT code, r²SCAN DFPT permittivity and Born charges with their ground state (16 atoms, 45 k-points): 81 s on 16 vCPUs (AMD EPYC).", "Our DFT code, r²SCAN DFPT Γ-point phonons with their ground state (16 atoms, 45 k-points): 42 s on 16 vCPUs (Intel Xeon).", "pydefect, finite-size charge corrections, 18 runs: 1 to 3 s each on 4 vCPUs, summing to 40 s.", "Its runs, timed or not, include those on the perfect crystal, and any on an element, but not those behind its hull of competing phases."]}}